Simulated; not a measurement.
{"formula": "Ca3Ir4Si4", "space_group": "I-43m", "property": "phonon spectrum", "method": {"name": "harmonic phonons by finite displacements in r²SCAN", "program": "The DFT code for the forces and phonopy 4.13 for the interpolation, with our own scripts for the force constants and sums", "known_error": "In our tests on crystals that r²SCAN makes metals without moments, the entropy at 298 K was typically 2% from the measured one and at worst 13% too low (13 crystals), the highest optical frequency at Γ, without any longitudinal shift, typically 4% and at worst 14% (14), and the zone's boundary wasn't tested."}, "notes": ["The force constants are from frozen waves at 3 distinct wavevectors, on a superlattice that is at least 12 Å across. The softest waves were calculated again with more k-points.", "The electrons are smeared by 0.15 eV, which weakens any anomaly that comes from the Fermi surface.", "The sums over the modes are given whether or not the crystal survives to each temperature, and leave out anharmonicity, thermal expansion and the electrons' part.", "The k-points can move a metal's low modes far: in our tests a denser mesh raised one by half in one metal, and made a large imaginary one real in another.", "An instability that the Fermi surface causes between the calculated wavevectors could be missed, as could a weak one to a uniform strain.", "The Debye temperature is that of a Debye spectrum with the same mean frequency, and can lie far from the usual one, which rests on the sound waves.", "The dispersion's lines are in the reciprocal axes of the conventional cell, and run from Γ up to the wave that doubles the primitive cell. A point with * is interpolated, which is least sure for the lowest branches, and can make a real mode imaginary.", "The values leave out spin–orbit coupling."], "structure": {"cell": {"a": 7.421}, "sites": [["Ca", "6b", 0, 0.5, 0.5], ["Ir", "8c", 0.139, 0.139, 0.139], ["Si", "8c", 0.3167, 0.3167, 0.3167]], "relaxed_in": "r²SCAN", "starting_structure": "a measured one from the Crystallography Open Database"}, "values": {"has_imaginary_modes": false, "highest_frequency_cm-1": 506, "optical_frequencies_at_gamma_cm-1": [88, 88, 88, 129, 129, 129, 129, 131, 131, 147, 147, 147, 167, 167, 167, 205, 205, 205, 274, 274, 294, 294, 294, 325, 325, 325, 466, 466, 466, 466], "frequencies_at_zone_boundary_cm-1": {"N": [38, 68, 69, 86, 94, 110, 113, 117, 120, 122, 129, 138, 141, 141, 145, 155, 169, 169, 205, 212, 231, 276, 283, 286, 287, 296, 296, 317, 329, 456, 459, 472, 489], "H": [52, 52, 52, 86, 86, 86, 107, 107, 107, 126, 126, 126, 156, 156, 175, 175, 175, 182, 211, 211, 211, 272, 272, 272, 284, 284, 331, 331, 331, 451, 451, 451, 506]}, "dispersion_cm-1": {"(ζ, 0, 0)": {"ζ = 0": [0, 0, 0, 88, 88, 88, 129, 129, 129, 129, 131, 131, 147, 147, 147, 167, 167, 167, 205, 205, 205, 274, 274, 294, 294, 294, 325, 325, 325, 466, 466, 466, 466], "ζ = 1/2*": [51, 51, 70, 70, 97, 97, 112, 112, 112, 119, 137, 140, 149, 152, 152, 159, 159, 178, 210, 210, 217, 273, 283, 283, 287, 290, 310, 328, 328, 455, 460, 460, 493], "ζ = 1": [52, 52, 52, 86, 86, 86, 107, 107, 107, 126, 126, 126, 156, 156, 175, 175, 175, 182, 211, 211, 211, 272, 272, 272, 284, 284, 331, 331, 331, 451, 451, 451, 506]}, "(ζ, ζ, 0)": {"ζ = 0": [0, 0, 0, 88, 88, 88, 129, 129, 129, 129, 131, 131, 147, 147, 147, 167, 167, 167, 205, 205, 205, 274, 274, 294, 294, 294, 325, 325, 325, 466, 466, 466, 466], "ζ = 1/4*": [39, 43, 70, 78, 91, 100, 112, 118, 121, 123, 135, 138, 141, 143, 150, 161, 168, 169, 206, 209, 219, 276, 279, 286, 288, 291, 317, 322, 327, 457, 463, 469, 481], "ζ = 1/2": [38, 68, 69, 86, 94, 110, 113, 117, 120, 122, 129, 138, 141, 141, 145, 155, 169, 169, 205, 212, 231, 276, 283, 286, 287, 296, 296, 317, 329, 456, 459, 472, 489]}, "(ζ, ζ, ζ)": {"ζ = 0": [0, 0, 0, 88, 88, 88, 129, 129, 129, 129, 131, 131, 147, 147, 147, 167, 167, 167, 205, 205, 205, 274, 274, 294, 294, 294, 325, 325, 325, 466, 466, 466, 466], "ζ = 1/2*": [75, 75, 75, 83, 83, 83, 124, 124, 124, 129, 129, 129, 137, 137, 156, 156, 156, 158, 205, 205, 257, 282, 282, 282, 291, 291, 291, 317, 317, 466, 466, 466, 486], "ζ = 1": [52, 52, 52, 86, 86, 86, 107, 107, 107, 126, 126, 126, 156, 156, 175, 175, 175, 182, 211, 211, 211, 272, 272, 272, 284, 284, 331, 331, 331, 451, 451, 451, 506]}}, "density_of_states": {"bin_width_cm-1": 40, "percent_of_modes": [1, 10, 15, 22, 6, 9, 5, 14, 5, 0, 0, 9, 3]}, "mean_frequency_cm-1": 212, "mean_frequency_by_element_cm-1": {"Ca": 164, "Ir": 130, "Si": 331}, "debye_temperature_of_the_mean_frequency_K": 408, "widest_gap_cm-1": 120, "branch_groups": [{"branches": 18, "range_cm-1": [0, 182], "kinetic_energy_percent": {"Ir": 64, "Ca": 32}}, {"branches": 3, "range_cm-1": [205, 257], "kinetic_energy_percent": {"Ca": 67, "Si": 27}}, {"branches": 8, "range_cm-1": [272, 331], "kinetic_energy_percent": {"Si": 82, "Ca": 15}}, {"branches": 4, "range_cm-1": [451, 506], "kinetic_energy_percent": {"Si": 95}}], "zero_point_energy_meV_per_atom": 39.5, "vibrational_free_energy_meV_per_atom": {"50 K": 39, "100 K": 36, "200 K": 19, "298 K": -7, "600 K": -130, "1000 K": -351}, "vibrational_entropy_J_per_K_mol_atoms": {"50 K": 3.0, "100 K": 9.8, "200 K": 21.6, "298 K": 30.1, "600 K": 46.6, "1000 K": 59.1}, "isochoric_heat_capacity_J_per_K_mol_atoms": {"50 K": 6.2, "100 K": 13.5, "200 K": 20.1, "298 K": 22.4, "600 K": 24.2, "1000 K": 24.7}, "isochoric_specific_heat_at_298_K_J_per_g_K": 0.246, "mean_on_site_force_constant_N_per_m": {"Ca": 78, "Ir": 234, "Si": 200}, "rms_displacement_along_one_axis_at_298_K_Å": {"Ca": 0.124, "Ir": 0.064, "Si": 0.075}, "rms_displacement_along_one_axis_at_0_K_Å": {"Ca": 0.058, "Ir": 0.028, "Si": 0.047}}, "ground_state": {"method": "r²SCAN", "program": "dft", "energy_above_hull_meV_per_atom": 0, "magnetic_order": "none"}, "notes_on_the_results": {"notes": ["The zone's boundary is listed only where a wave doubles the cell. The softest mode there has 71% of its kinetic energy on Ca and 22% on Ir. Ca moves furthest."]}, "run_times": {"this_property": ["r²SCAN single point (11 atoms, 8×8×8 k-mesh): 17 s on 4 vCPUs (AMD EPYC).", "r²SCAN single point, 29 runs: from 11 s (11 atoms, 12×12×12 k-mesh) to 5.2 min (22 atoms, 864 k-points) on 16 vCPUs, summing to 51 min.", "phonopy, phonon spectrum and thermal properties from given force constants (11 atoms): 2 s on 4 vCPUs (AMD EPYC).", "phonopy, phonon density of states from given force constants (11 atoms): 2 s on 4 vCPUs (AMD EPYC).", "phonopy, phonon dispersion from given force constants (11 atoms): 2 s on 4 vCPUs (AMD EPYC).", "Together these used 14 vCPU-hours."]}}